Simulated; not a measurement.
{"formula": "HoMn2", "space_group": "Fd-3m", "property": "orbital make-up of the electronic states", "method": {"name": "r²SCAN, with Löwdin's projections of the states", "program": "our DFT code", "known_error": "In our tests on 61 crystals, our DFT code and VASP agreed within 0.05 eV on a centre and 1 point on a share nine times in ten, but another choice of orbitals often changes a share by 10 to 60% of itself, and typically moves a centre by 0.1 eV, or by 0.3 for an early metal's d and 0.7 for a metal's p."}, "notes": ["Our DFT code projects the states on free atoms' orbitals, made orthogonal by Löwdin's method, and our own script averages over energy, so counts and shares are approximate.", "A shell's centre is the mean energy of the middle 80% of its filled states, over all its element's atoms, and its marks are the means around their 10% and 90% points. Its count includes its share of the bonds, so a formally empty shell has one too.", "Energies are from the Fermi level, and states are counted down to −12 eV, or −17 for Ho 5d. A shell may have gaps between its marks, so its centre is a mean and needn't be a level. Weight in a distant band can pull a mark far out, and the centre too.", "Densities of states are of both spins, and are converged to about 5%, except beside narrow peaks and in dips. Those at the Fermi level are averaged over about 0.1 eV, so beside a steep edge they take in its tail.", "The rest of the states lies in shells that aren't named, such as most elements' outer s, or in no orbital, as between the atoms. Most metals' empty p shells aren't projected on, so their neighbours' counts and shares take in part of that weight.", "The d shell of Ho is wide enough to take in part of the neighbours' states, so its weight in the filled states and at the Fermi level can be too high.", "The remaining notes are on the crystal's structure and ground state.", "Ho is calculated as trivalent, with its 4f electrons held in the core, so their moment and levels are left out. Its PAW file is pslibrary's, regenerated with an added f projector that was set by agreement with VASP.", "r²SCAN can give a metal moments that are too large, or that the real one lacks, and can choose the wrong order.", "r²SCAN's large moments on Mn made several metals' volumes over 5% too large in our tests."], "caution": "The crystal's structure or ground state is in some doubt; see the notes after the results.", "values": {"filled_shells": {"Ho 5d": {"electrons_per_atom": 2.4, "centre_eV": -1.72, "lower_mark_eV": -4.1, "upper_mark_eV": -0.3}, "Mn 3d": {"electrons_per_atom": 5.5, "centre_eV": -3.3, "lower_mark_eV": -4.1, "upper_mark_eV": -1.3}}, "states_at_the_fermi_level_per_eV_per_atom": 0.65, "mean_states_per_eV_per_atom_in_ranges_from_the_fermi_level": {"−1.5 to 0 eV": 0.82, "−0.3 to 0 eV": 0.79, "0 to 0.3 eV": 0.81, "0 to 1.5 eV": 1.23}, "shares_at_the_fermi_level_percent": {"Mn 3d": 48, "Ho 5d": 31, "the rest": 22}, "states_at_the_fermi_level_per_eV_per_atom_of_its_element": {"Ho 5d": 0.6, "Mn 3d": 0.46}}, "structure": {"origin_choice": 2, "cell": {"a": 7.783}, "sites": [["Ho", "8a", 0.125, 0.125, 0.125], ["Mn", "16d", 0.5, 0.5, 0.5]], "relaxed_in": "r²SCAN", "starting_structure": "a measured one from the Crystallography Open Database"}, "ground_state": {"method": "r²SCAN", "program": "our DFT code", "energy_above_hull_meV_per_atom": 0, "magnetic_order_without_4f_moments": "antiferromagnetic"}, "notes_on_the_results": {"notes": ["Within 1.5 eV of the Fermi level the density of states, per eV and atom and averaged over about 0.1 eV, is highest (2.04) at +0.85 eV. Within 1.5 eV of the Fermi level it is lowest (0.48) at the lower end of that range.", "The remaining notes are on the crystal's structure and ground state.", "Its volume ends 14% larger than in the measured structure from which it began, which is beyond the usual error.", "In its magnetic order, a distortion strains the crystal by up to 0.8% and shifts atoms by up to 0.07 Å, which is averaged out in the structure that is given."]}, "run_times": {"this_property": ["Our DFT code, r²SCAN single point with density of states (12 atoms, 245 k-points, 1,296-point k-mesh for the density of states, spin-polarised): 95 s on 16 vCPUs (AMD EPYC)."]}}